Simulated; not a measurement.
{"formula": "CsRbSnS3", "space_group": "C2/m", "property": "Bader charges", "method": {"name": "r²SCAN+rVV10, with Bader's analysis of the density", "program": "our DFT code", "known_error": "In our tests on over 100 crystals, our DFT code's and VASP's mean charges of an element differed by 0.01 e in the median, and by about 0.3 e at most, in perchlorates, where our DFT code's match a calculation with all the electrons."}, "notes": ["Sites are numbered by element in the order of the structure's list, and are given only where an element's atoms differ by 0.05 e or more.", "A Bader charge is not an oxidation state: in a salt it's usually smaller, and in an alloy it also counts how the atoms share the space.", "Our own script averages the atoms' charges, and gives any maximum of the density on a bond between two like atoms of a non-metal or metalloid to those atoms.", "The values leave out spin–orbit coupling.", "The remaining notes are on the crystal's structure and ground state.", "The gap in r²SCAN+rVV10 is typically 20 to 30% too narrow, by our tests."], "values": {"mean_charges_e": {"Cs": 0.82, "Rb": 0.83, "Sn": 1.55, "S": -1.07}, "charges_of_unlike_sites_e": {"S1": -1.02, "S2": -1.08, "S3": -1.1}, "mean_basin_volumes_Å3": {"Cs": 40.0, "Rb": 28.9, "Sn": 18.9, "S": 38.1}}, "structure": {"cell": {"a": 14.098, "b": 7.1, "c": 10.108, "beta": 126.68}, "sites": [["Cs", "4i", 0.1918, 0, 0.8173], ["Rb", "4i", 0.4198, 0, 0.6403], ["Sn", "4i", 0.1272, 0, 0.1951], ["S", "4g", 0, 0.2549, 0], ["S", "4i", 0.1223, 0, 0.4219], ["S", "4i", 0.3108, 0, 0.2417]], "relaxed_in": "r²SCAN+rVV10", "starting_structure": "a calculated one, made by putting other elements into a structure from the Materials Project or the Crystallography Open Database and relaxing it with the learned potential PET-OMat"}, "ground_state": {"method": "r²SCAN+rVV10", "program": "our DFT code", "energy_above_hull_meV_per_atom": 0, "magnetic_order": "none"}, "run_times": {"this_property": ["Our DFT code, r²SCAN+rVV10 single point with Bader charges (12 atoms, 108 k-points): 14 s on 16 vCPUs (Intel Xeon)."]}}